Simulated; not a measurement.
{"property": "hyperfine couplings of a paramagnetic defect, as ESR and ENDOR would see them", "host": "hexagonal La₂O₃", "formula": "La2O3", "defect": "N on a site of O", "symbol": "N_O", "charge": 0, "spin_S": "1/2", "lies_on": "site 1 of O's 2 kinds (6 La at a mean 2.73 Å in the crystal)", "method": "Every coupling is calculated by DFT, and not measured, in the plane-wave PAW program VASP 6.6.1 (a patched build), with the tensors as in Szász, Hornos, Marsman and Gali (Phys. Rev. B 88, 075202). Each is under its method's name: the screened hybrid HSE06; DD-PBE0, an unscreened hybrid with a share of 1/ε∞ = 0.225 of exact exchange (with ε∞ from r²SCAN in our DFT code); the meta-GGA r²SCAN; or the GGA PBEsol. With less exact exchange a trapped carrier tends to spread further. The cell has 120 sites, on r²SCAN's lattice from our DFT code, with the Γ point alone, a cutoff of 400 eV and the PAW files La_GW, N and O. The starting structure and the spin came from an earlier search over sites, shapes and spins, in r²SCAN and HSE06 in our DFT code. HSE06 relaxed it at that spin, aiming at forces under 0.05 eV/Å. Each method was then made self-consistent at that one structure and spin, from HSE06's orbitals. The contact term includes VASP's perturbative term for the core's polarisation at N and O, which VASP finds with a GGA's potential in every method. It leaves out the frozen core's polarisation at La. No quadrupole coupling is given for La, as the field gradient there depends too much on the PAW file or on spin–orbit coupling. The calculation is scalar-relativistic, with no spin–orbit coupling, and so has no g shift and no orbital term. It has no vibrations either. Nuclear spins, moments and abundances are from EasySpin's table, after Stone (IAEA INDC(NDS)-0658 and 0650).", "lab_check": "For nuclei other than transition-metal guests' own, the method passed its check against 73 measured couplings of 45 centres: HSE06's median error in a coupling's size was 7%, with 65 within 30%. DD-PBE0's was 7%, r²SCAN's 10% and PBEsol's 19%. HSE06's median error in 16 measured quadrupole couplings' sizes was 8%, and 58 of 71 centres had the point group of their source's model. Signs weren't checked, and many of the measured values were read from abstracts or from others' tables. Another 8 measured centres have no finished calculation.", "known_error": "In tests in HSE06 on a few centres, the largest coupling of the atom with the most spin changed by up to 7% in a cell twice as large (5 centres, in SiC, AlN, Si₃N₄ and HfO₂), by up to 3% with a higher cutoff and finer grids (9 centres), and by under 1% when relaxed further (10). In the first two of those tests, weaker couplings changed by up to 11% and 6%. All of those were at the Γ point. For five more centres in smaller cells of InGaZnO₄, In₂O₃ and ZnO, three of them at a mean-value point, the higher cutoff and finer grids changed none by over 4%. In narrower gaps the spin reaches further, and the errors are larger: for Se⁺ in Si, in PBEsol, 512 sites on a mesh changed the nearest Si's coupling by about 20%, and a weaker one by over a factor of two. Each PAW file was tested on a few small radicals or free ions, against all-electron X2C in PySCF in the same functional, with the coupling's operator by our own code. Each isotope below has VASP's error in a for the worst test with s-like spin, and for the worst with pure p or d spin, whose a comes from polarisation alone, where there was such a test. Those errors are percentages of the all-electron HSE06 value, and a positive one lies on the side away from zero. With p or d spin, much of r²SCAN's and PBEsol's difference from HSE06 in a is this error in the core's treatment, so b and the atoms' spins compare the functionals more fairly. The field gradients weren't tested in that way. Quadrupole couplings of B, Zn, Ga, Ge and In may be somewhat off. Searching 61 defects again, with three times the random moves, found a lower state at 7 of their 183 stable charges (4%).", "definitions": "Couplings are for H = S·A·I, with the state's whole spin S, and include the sign of the isotope's magnetic moment. The isotropic part a is the contact term. The axial part b is half of the dipolar principal value of largest size, so an axial tensor has a + 2b along its axis and a − b across it. At g = 2, 28.0 MHz splits a line by 1 mT. Vzz is the electric field gradient's principal value of largest size, and η is |Vxx − Vyy|/|Vzz|. In the methods other than HSE06, b and Vzz are from the principal values whose axes lie nearest to HSE06's. An atom's spin is the net spin, in electrons, of all the space that is nearer to it than to any other atom, so a vacancy's is shared among its neighbours. The parts by angular momentum are those within its PAW sphere, which misses much of a diffuse orbital and can take in some of a neighbour's. Places are in Å from the defect's middle. They and the axes are in the Cartesian frame of the primitive cell below. A small v is a vacancy.", "notes": ["A list of an atom's neighbours stops at twelve, so more can lie within its range of lengths."], "structure_in_HSE06": {"in_words": "One N lies on a 6-fold site of O, with 6 La at 2.76 to 2.77 Å and 6 O at 3.14 to 3.15 Å.", "atoms_as_element_x_y_z_spin": ["N 0.00 0.00 0.00 0.90", "La 1.99 -1.15 1.52 0.01", "La 1.99 1.15 -1.53 0.01", "La -2.00 -1.15 1.52 0.01", "La 0.00 -2.30 -1.53 0.01", "La 0.00 2.31 1.53 0.01", "La -2.00 1.15 -1.53 0.01", "O 1.95 -1.13 -2.18 0.01", "O 1.96 1.14 2.18 0.01", "O 0.00 -2.26 2.18 0.01", "O -1.96 1.14 2.18 0.01", "O -1.96 -1.13 -2.18 0.01", "O -0.01 2.26 -2.18 0.01"]}, "spin_on_all_atoms_by_element": {"HSE06": {"La": 0.04, "N": 0.9, "O": 0.06}, "DD-PBE0": {"La": 0.04, "N": 0.9, "O": 0.07}, "r²SCAN": {"La": 0.04, "N": 0.89, "O": 0.08}, "PBEsol": {"La": 0.04, "N": 0.84, "O": 0.11}}, "isotopes": {"¹⁴N": {"I": "1", "γ/2π_MHz/T": 3.078, "Q_barn": 0.02044, "natural_abundance_percent": 99.632, "tests_on_radicals": {"with s-like spin": {"all_electron_a_in_HSE06_MHz": 127, "VASP's_error_percent": {"HSE06": 2, "r²SCAN": 13, "PBEsol": 5}}, "with pure p spin": {"all_electron_a_in_HSE06_MHz": 26.2, "VASP's_error_percent": {"HSE06": 6, "r²SCAN": 67, "PBEsol": 22}}, "VASP's_error_in_b_in_HSE06_percent": 3}}, "¹³⁹La": {"I": "7/2", "γ/2π_MHz/T": 6.061, "Q_barn": 0.2, "natural_abundance_percent": 99.91, "tests_on_radicals": {"with pure d spin": "none", "with s-like spin": {"all_electron_a_in_HSE06_MHz": 2920, "VASP's_error_percent": {"HSE06": -8, "r²SCAN": -11, "PBEsol": -17}}, "VASP's_error_in_b_in_HSE06_percent": -2}}, "¹⁷O": {"I": "5/2", "γ/2π_MHz/T": -5.774, "Q_barn": -0.0256, "natural_abundance_percent": 0.038, "tests_on_radicals": {"with s-like spin": {"all_electron_a_in_HSE06_MHz": -275, "VASP's_error_percent": {"HSE06": 3, "r²SCAN": 15, "PBEsol": 6}}, "with pure p spin": {"all_electron_a_in_HSE06_MHz": -58.8, "VASP's_error_percent": {"HSE06": 5, "r²SCAN": 69, "PBEsol": 19}}, "VASP's_error_in_b_in_HSE06_percent": 2}}}, "about_the_shells": "No symmetry was imposed on the runs. The approximate point group has those of the crystal's operations that keep the nearby atoms within 0.07 Å (0.2 Å in a flexible network, if its bonds match), and the main spins and their couplings within 15%, in HSE06 or on a mesh if one was run. Spins and tensors are averaged over it, since the supercell and its k-point often have less symmetry than the defect. Where they split like nuclei by more than that, the group found is too low. A shell is the nuclei of one element that lie about as far from the defect's middle and whose principal values match within about 5% of the largest, by symmetry or by chance. Its values are their mean, and its place, neighbours and axis are those of one of them. Only the defect's own atoms, those with the most spin and the most strongly coupled are given, and none that lies nearly as close to the defect's image in the next cell. The values are for one frozen structure, whose spin can be gathered on fewer atoms than ESR finds. A real centre that hops or tunnels between like distortions shows their average, and one on another of the host's sites may differ.", "approximate_point_group": "D3d", "shells": [{"nucleus": "¹⁴N", "count": 1, "role": "the defect's own and the one with the most spin in HSE06", "place_Å": "0.00 0.00 0.00", "neighbours": "6 La at 2.76 to 2.77 Å and 6 O at 3.14 to 3.15 Å", "spin_on_each_atom": {"HSE06": 0.899, "DD-PBE0": 0.896, "r²SCAN": 0.886, "PBEsol": 0.841}, "spin_in_its_sphere_in_HSE06": {"s": 0.016, "p": 0.528}, "isotropic_a_MHz": {"HSE06": 12.4, "DD-PBE0": 12.0, "r²SCAN": 37.6, "PBEsol": 12.5}, "core's_part_of_a_in_HSE06_MHz": -37.7, "axial_b_MHz": {"HSE06": 35.6, "DD-PBE0": 35.6, "r²SCAN": 35.9, "PBEsol": 32.9}, "principal_values_in_HSE06_MHz": [83.5, -23.2, -23.2], "axis_of_b_in_HSE06": "0.00 0.00 1.00", "quadrupole_coupling_eQVzz/h_MHz": {"HSE06": 6.27, "DD-PBE0": 6.27, "r²SCAN": 6.19, "PBEsol": 5.88}, "η_in_HSE06": 0.0}, {"nucleus": "¹³⁹La", "count": 6, "place_Å": "1.99 1.15 -1.53", "from_the_nearest_atom_with_the_most_spin_Å": 2.76, "neighbours": "6 O at 2.35 to 2.73 Å and 1 N at 2.76 Å", "spin_on_each_atom": {"HSE06": 0.006, "DD-PBE0": 0.006, "r²SCAN": 0.006, "PBEsol": 0.007}, "spin_in_its_sphere_in_HSE06": {"p": 0.003, "f": 0.002}, "isotropic_a_MHz": {"HSE06": 4.44, "DD-PBE0": 3.95, "r²SCAN": 5.99, "PBEsol": -5.22}, "axial_b_MHz": {"HSE06": 9.59, "DD-PBE0": 9.68, "r²SCAN": 10.4, "PBEsol": 10.5}, "principal_values_in_HSE06_MHz": [23.6, -6.1, -4.19], "axis_of_b_in_HSE06": "0.84 0.49 -0.24"}, {"nucleus": "¹⁷O", "count": 6, "place_Å": "1.95 -1.13 -2.18", "from_the_nearest_atom_with_the_most_spin_Å": 3.14, "neighbours": "4 La at 2.37 to 2.43 Å", "spin_on_each_atom": {"HSE06": 0.006, "DD-PBE0": 0.006, "r²SCAN": 0.007, "PBEsol": 0.009}, "spin_in_its_sphere_in_HSE06": {"p": 0.004}, "isotropic_a_MHz": {"HSE06": -0.76, "DD-PBE0": -0.72, "r²SCAN": -1.03, "PBEsol": -0.41}, "core's_part_of_a_in_HSE06_MHz": 0.71, "axial_b_MHz": {"HSE06": -1.21, "DD-PBE0": -1.23, "r²SCAN": -1.36, "PBEsol": -1.52}, "principal_values_in_HSE06_MHz": [-3.17, 0.51, 0.4], "axis_of_b_in_HSE06": "0.72 -0.42 -0.55", "quadrupole_coupling_eQVzz/h_MHz": {"HSE06": -0.31, "DD-PBE0": -0.31, "r²SCAN": -0.28, "PBEsol": -0.35}, "η_in_HSE06": 0.42}, {"nucleus": "¹⁷O", "count": 6, "place_Å": "-0.01 -4.56 -2.18", "from_the_nearest_atom_with_the_most_spin_Å": 5.05, "neighbours": "4 La at 2.35 to 2.44 Å", "spin_on_each_atom": {"HSE06": 0.004, "DD-PBE0": 0.004, "r²SCAN": 0.006, "PBEsol": 0.008}, "spin_in_its_sphere_in_HSE06": {"p": 0.004}, "isotropic_a_MHz": {"HSE06": -1.46, "DD-PBE0": -1.43, "r²SCAN": -1.73, "PBEsol": -1.18}, "core's_part_of_a_in_HSE06_MHz": 0.65, "axial_b_MHz": {"HSE06": -0.84, "DD-PBE0": -0.85, "r²SCAN": -1.06, "PBEsol": -1.37}, "principal_values_in_HSE06_MHz": [-3.14, -0.62, -0.62], "axis_of_b_in_HSE06": "0.00 0.96 0.28", "quadrupole_coupling_eQVzz/h_MHz": {"HSE06": -0.51, "DD-PBE0": -0.51, "r²SCAN": -0.46, "PBEsol": -0.5}, "η_in_HSE06": 0.04}, {"nucleus": "¹³⁹La", "count": 6, "place_Å": "3.93 2.27 1.52", "from_the_nearest_atom_with_the_most_spin_Å": 4.78, "neighbours": "7 O at 2.36 to 2.74 Å", "spin_on_each_atom": {"HSE06": 0.0, "DD-PBE0": 0.0, "r²SCAN": 0.0, "PBEsol": 0.0}, "isotropic_a_MHz": {"HSE06": 0.48, "DD-PBE0": 0.53, "r²SCAN": 0.79, "PBEsol": 0.5}, "axial_b_MHz": {"HSE06": 0.21, "DD-PBE0": 0.22, "r²SCAN": 0.26, "PBEsol": 0.37}, "principal_values_in_HSE06_MHz": [0.9, 0.32, 0.22], "axis_of_b_in_HSE06": "0.85 0.49 -0.21"}], "agreement_between_methods": {"about": "Each is against HSE06. The overlap is 1 − Σ|s − s′|/Σ(|s| + |s′|) over all atoms, and is 1 where their spins are the same. The counts and the mean are over the shells above that have a principal value of 5 MHz or more in HSE06, and the mean is of the changes' sizes, in the principal value whose axis lies nearest to that of HSE06's largest. DD-PBE0 has nearly HSE06's share of exact exchange in this host, so their agreement is little test.", "DD-PBE0": {"overlap_of_the_atoms'_spins": 1.0, "shells_with_the_same_sign_of_a": "2 of 2", "same_strongest_shell": true, "mean_change_in_the_largest_principal_value_percent": 1}, "r²SCAN": {"overlap_of_the_atoms'_spins": 0.99, "shells_with_the_same_sign_of_a": "2 of 2", "same_strongest_shell": true, "mean_change_in_the_largest_principal_value_percent": 22}, "PBEsol": {"overlap_of_the_atoms'_spins": 0.94, "shells_with_the_same_sign_of_a": "1 of 2", "same_strongest_shell": true, "mean_change_in_the_largest_principal_value_percent": 20}}, "host_crystal": {"space_group": "P-3m1", "primitive_cell_Å": ["3.9352 0.0000 0.0000", "-1.9676 3.4080 0.0000", "0.0000 0.0000 6.1270"], "supercell_matrix": [[2, 4, 0], [2, -2, 0], [-1, -2, -2]], "nearest_image_Å": 13.6}, "run_times": ["a rough start in PBEsol or PBEsol+U, an HSE06 relaxation, and the couplings in HSE06 and then in the three other methods, in VASP (120 atoms): 16,431 s on 16 vCPUs (AMD EPYC)."]}